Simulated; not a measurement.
{"formula": "PbSbO(PO4)", "space_group": "P-1", "property": "spin–orbit splittings at the band edges", "method": {"name": "r²SCAN with spin–orbit coupling", "program": "dft", "known_error": "In our tests on 11 semiconductors with no atom heavier than tellurium, r²SCAN's split-off energies were typically 5% under the measured ones (in Carrier and Wei, arXiv:cond-mat/0403409), while its gaps are usually too narrow, and its spin splittings have had only one test against measurement (Sakano et al., arXiv:1205.3005)."}, "notes": ["The bands, and so the gap, were made self-consistent with spin–orbit coupling, with no atom moved.", "The crystal has an inversion, which with time reversal keeps every level twofold, so no band's spins are split.", "Coordinates of k are in the reciprocal axes of the conventional cell.", "The remaining notes are on the crystal's structure and ground state.", "The gap in r²SCAN is typically 20 to 30% too narrow, by our tests.", "With spin–orbit coupling a gap in r²SCAN is usually too narrow, so it needn't be nearer the real one than the gap without."], "structure": {"cell": {"a": 6.009, "b": 6.804, "c": 6.875, "alpha": 105.19, "beta": 105.23, "gamma": 108.03}, "sites": [["Pb", "2i", 0.1597, 0.3331, 0.1394], ["Sb", "2i", 0.3866, 0.9518, 0.7367], ["P", "2i", 0.184, 0.3612, 0.6688], ["O", "2i", 0.0018, 0.6247, 0.2161], ["O", "2i", 0.0385, 0.1951, 0.4297], ["O", "2i", 0.2707, 0.9438, 0.9821], ["O", "2i", 0.3356, 0.5879, 0.666], ["O", "2i", 0.3721, 0.2831, 0.7947]], "relaxed_in": "r²SCAN", "starting_structure": "a guess, made by putting other elements into another crystal's structure, and relaxing or resizing it with learned potentials"}, "values": {"r²SCAN_gap_without_the_coupling_eV": 3.3, "r²SCAN_gap_with_the_coupling_eV": 3.05, "valence_top_at": "zone-boundary point k = (0.5, −0.5, 0)", "conduction_bottom_at": "zone-boundary point k = (0, 0.5, −0.5)", "valence_spin_splitting_meV": 0, "valence_spin_splitting_coefficient_α_eV_Å": 0, "conduction_spin_splitting_meV": 0, "conduction_spin_splitting_coefficient_α_eV_Å": 0}, "ground_state": {"method": "r²SCAN", "program": "dft", "energy_above_hull_meV_per_atom": 1, "magnetic_order": "none"}, "notes_on_the_results": {"notes": ["Without the coupling, neither edge is a threefold level that lies clear of the other bands, so no split-off energy is given."]}, "run_times": {"this_property": ["r²SCAN+SOC single point with band energies (16 atoms, 48 k-points, with a search for the band edges over many further k-points): 17 s on 16 vCPUs (AMD EPYC)."]}}